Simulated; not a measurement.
{"formula": "Ba2CaCu2MoO8", "space_group": "P4/mmm", "property": "magnetic ground state among collinear orders", "method": {"name": "r²SCAN+U (U = 3 eV on Cu and 2.7 eV on Mo)", "program": "dft", "known_error": "It can choose the wrong order, or give one to a crystal that really has none, and on three antiferromagnets of divalent Cu in our tests, r²SCAN with a U made the strongest coupling 1.3 to 1.9 times the measured one. Its competing phases and elements may have used any of our builds. Put on one zero, their energies agreed within 0.13 meV per atom in nine of ten, but about one magnetic run in fifty ended in another state."}, "notes": ["The moments are spins alone, and a site's is that within a sphere whose radius is about 0.4 of its atom's shortest bond.", "The polarisation is averaged over about 0.1 eV."], "caution": "Some of these results are doubtful; see the notes after them.", "values": {"magnetic_order": "ferrimagnetic", "kind_of_order_is_decided_in_this_method": false, "net_moment_μB_per_formula_unit": 0.03, "magnetisation_T": 0.002, "site_moments_μB": {"Cu": [0.51, -0.51]}, "spin_polarisation_at_fermi_level_percent": 1, "list_of_orders": [{"order": "spins opposed in all of the Cu–Cu pairs at 3.05 Å, all at 3.89 Å and all at 9.04 Å", "energy_meV_per_magnetic_atom": -74}, {"order": "the ground state's order (spins opposed in none of the Cu–Cu pairs at 3.05 Å, all at 3.89 Å and all at 9.04 Å)", "energy_meV_per_magnetic_atom": -74}, {"order": "spins opposed in all of the Cu–Cu pairs at 3.05 Å, all at 3.89 Å and none at 9.04 Å", "energy_meV_per_magnetic_atom": -74}, {"order": "spins opposed in none of the Cu–Cu pairs at 3.05 Å, all at 3.89 Å and none at 9.04 Å", "energy_meV_per_magnetic_atom": -74}, {"order": "parallel spins", "energy_meV_per_magnetic_atom": 0}]}, "structure": {"cell": {"a": 3.892, "c": 12.158}, "sites": [["Ba", "2g", 0, 0, 0.287], ["Ca", "1a", 0, 0, 0], ["Cu", "2h", 0.5, 0.5, 0.1248], ["Mo", "1d", 0.5, 0.5, 0.5], ["O", "2e", 0, 0.5, 0.5], ["O", "2h", 0.5, 0.5, 0.3467], ["O", "4i", 0, 0.5, 0.1273]], "relaxed_in": "r²SCAN+U (U = 3 eV on Cu and 2.7 eV on Mo)", "starting_structure": "a calculated one from the Materials Project"}, "ground_state": {"method": "r²SCAN+U", "program": "dft", "energy_above_hull_meV_per_atom": 90}, "notes_on_the_results": {"notes": ["Another order lies about as low in the rougher runs, and the net moment is small, so the kind of order isn't decided.", "By their coarse meshes of k-points, the list's energies can be several meV off.", "Spins are parallel out to 3.03 Å, and opposed in all of the Cu–Cu pairs at 3.89 Å and in all at 4.94 Å. The pairs that O bridges at over 140° are Cu–O–Cu at 3.89 Å (178°), all opposed.", "This is the lowest state found from 13 collinear starts. The list's distances and energies, per Cu, are from rougher runs with fewer k-points, on the structure relaxed from parallel spins. With the two compared states relaxed and with the full k-points, this state lies 85 meV per Cu below parallel spins. The list leaves out further states, from −7.6 up.", "The electrons with a U may settle in several states, and this is the lowest that a search found in this cell.", "The crystal comes out as a metal with its U, which suits insulators: a U favours moments, and an order of charges or orbitals that would open a gap can be missed."]}}